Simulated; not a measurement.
{"formula": "AgAl5S8", "space_group": "F-43m", "property": "Raman spectrum", "method": {"name": "harmonic modes at Γ, from force constants, Born charges and Raman tensors by perturbation theory in r²SCAN, with Placzek's formula for a powder's areas at 532 nm and 300 K, off resonance", "program": "The DFT code, with our own scripts for the modes, their symmetries and their areas", "known_error": "In our tests on 40 insulators, half of 110 measured Raman lines were met within 1.4%, and nine in ten within 7%; the line of largest area was the one that is measured strongest in 8 of 10 crystals (whose spectra we took from memory), and no efficiency was set against a measured one."}, "notes": ["Strongest means of largest area. Widths aren't calculated, and a narrow line may stand taller.", "Only a few kinds of bond are examined in naming a mode's motion, so it may also stretch others.", "Stability away from Γ wasn't calculated.", "The remaining notes are on the crystal's structure and ground state.", "r²SCAN puts Cu's and Ag's filled d levels too high, so such a compound's gap is typically 0.6 to 1.1 eV too narrow, and can close."], "caution": "Some of these results are doubtful; see the notes after them.", "structure": {"cell": {"a": 10.12}, "sites": [["Ag", "4a", 0, 0, 0], ["Al", "4c", 0.25, 0.25, 0.25], ["Al", "16e", 0.6318, 0.6318, 0.6318], ["S", "16e", 0.3832, 0.3832, 0.3832], ["S", "16e", 0.8632, 0.8632, 0.8632]], "relaxed_in": "r²SCAN", "starting_structure": "a calculated one from the Materials Project"}, "values": {"lines_allowed_by_symmetry": 13, "strongest_line_cm-1": 471, "strongest_line_percent_of_area": 44, "strongest_line_efficiency_1e-9_per_cm_per_sr": 260, "total_efficiency_1e-9_per_cm_per_sr": 590, "lines": [{"frequency_cm-1": 95, "symmetry": "T2", "area_percent_of_strongest": 44, "kinetic_energy_and_motion": "Ag 68%, S 23%"}, {"frequency_cm-1": 169, "symmetry": "E", "area_percent_of_strongest": 8, "kinetic_energy_and_motion": "Al 51%, S 49%"}, {"frequency_cm-1": 172, "symmetry": "T2", "area_percent_of_strongest": 1, "kinetic_energy_and_motion": "S 55%, Al 45%"}, {"frequency_cm-1": 232, "symmetry": "E", "area_percent_of_strongest": 1, "kinetic_energy_and_motion": "S 77%, Al 23%"}, {"frequency_cm-1": 263, "symmetry": "T2", "area_percent_of_strongest": 21, "kinetic_energy_and_motion": "S 71%, Al 23%"}, {"frequency_cm-1": 308, "symmetry": "T2", "area_percent_of_strongest": 2, "kinetic_energy_and_motion": "S 57%, Al 40%; stretches Al–S"}, {"frequency_cm-1": 346, "symmetry": "E", "area_percent_of_strongest": "<1", "kinetic_energy_and_motion": "S 75%, Al 25%; stretches Al–S"}, {"frequency_cm-1": 359, "symmetry": "T2", "area_percent_of_strongest": 30, "kinetic_energy_and_motion": "Al 56%, S 43%; stretches Al–S"}, {"frequency_cm-1": 361, "symmetry": "T2", "area_percent_of_strongest": 2, "kinetic_energy_and_motion": "S 62%, Al 38%; stretches Al–S"}, {"frequency_cm-1": 368, "symmetry": "A1", "area_percent_of_strongest": 3, "kinetic_energy_and_motion": "S 100%"}, {"frequency_cm-1": 380, "symmetry": "A1", "area_percent_of_strongest": 12, "kinetic_energy_and_motion": "Al 67%, S 33%"}, {"frequency_cm-1": 461, "symmetry": "T2", "area_percent_of_strongest": "<1", "kinetic_energy_and_motion": "Al 61%, S 38%; stretches Al–S"}, {"frequency_cm-1": 471, "symmetry": "A1", "area_percent_of_strongest": 100, "kinetic_energy_and_motion": "S 68%, Al 32%; stretches Al–S"}], "optical_modes_by_where_symmetry_allows_them": {"Raman": "3A1 + 3E", "Raman and infrared": "7T2", "neither Raman nor infrared": "3T1"}, "mean_electronic_permittivity": 5.95}, "ground_state": {"method": "r²SCAN", "program": "dft", "energy_above_hull_meV_per_atom": 27, "magnetic_order": "none"}, "notes_on_the_results": {"notes": ["In the vibration at 471 cm⁻¹, with the largest move of an atom taken as 0.1 Å, the first-order changes of length include −0.05 to +0.10 Å for Al–S (2.33 to 2.52 Å long, and changing most at 2.34) and −0.10 Å for Ag–S (2.40 Å long).", "For the three strongest lines, the sites with at least 15% of the kinetic energy are: S2 (68%) and Al2 (32%) in the A1 line at 471 cm⁻¹; Ag (68%) in the T2 line at 95 cm⁻¹; Al1 (55%), S1 (24%) and S2 (19%) in the T2 line at 359 cm⁻¹. An element's sites are numbered in the structure's order.", "With a least direct gap of only 1.96 eV in r²SCAN, the Raman strengths are rough, and in our test a gap of 1.2 eV gave ZnO the wrong strongest line. They grow fast as a gap narrows, so any error in the gap shows in them, and a laser of 2.33 eV that is near the real gap, or above it, gives other strengths, by resonance.", "Polar modes are given at their transverse frequencies, with only the Raman area that is scattered within about 15 cm⁻¹ of those. Their longitudinal and oblique waves scatter at other frequencies, up to 482 cm⁻¹, and are left out of the lines, the total and the shares."]}, "run_times": {"this_property": ["r²SCAN DFPT Γ-point phonons, permittivity and Born charges with their ground state (14 atoms, 4×4×4 k-mesh, further k-points of its own for the field's response): 20 s on 16 vCPUs (Intel Xeon).", "r²SCAN DFPT Raman tensors and χ⁽²⁾ with their ground state (14 atoms, 4×4×4 k-mesh, further k-points of its own for the field's response): 36 s on 16 vCPUs (Intel Xeon).", "Together these used 15 vCPU-minutes."]}}